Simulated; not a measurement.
{"formula": "KV(SO4)2", "space_group": "R-3", "property": "infrared spectrum", "method": {"name": "r²SCAN+U (U = 1 eV on V), from the harmonic vibrations at Γ and the Born charges, with those charges from Berry phases, and with the electronic permittivity in HSE06", "program": "dft", "known_error": "In our tests of r²SCAN on 200 measured infrared and Raman lines of 41 crystals, half of the frequencies were within 1.6% and nine in ten within 7%, soft ones worst, but no intensity was compared with a measurement; none of those tests was on a magnet."}, "notes": ["In our tests HSE06's electronic permittivity was 5% below the measured one in MnO, and 7 to 25% below PBEsol+U's in four oxides.", "By symmetry, the optical modes are 5Ag + 5Eg, seen in Raman spectra alone; and 6Au + 6Eu, seen in infrared spectra alone.", "Only a few kinds of bond are examined in naming a mode's motion, so it may also stretch others.", "The lines are at their harmonic, transverse frequencies. Stability away from Γ wasn't calculated. Intensities are areas, averaged over directions and for a mole of the formula as it's written. A relative one has the largest as 100, and is null where symmetry forbids the line. Brackets give the direction of the field that is absorbed. Only the main shares of the kinetic energy are given.", "The remaining notes are on the crystal's structure and ground state.", "In our tests on oxides, the gap in r²SCAN with a U missed measured ones by 0.5 eV on average, and was about as often too wide as too narrow.", "r²SCAN+U can choose the wrong magnetic order, or give one to a crystal that really has none."], "caution": "The crystal's structure or ground state is in some doubt; see the notes after the results.", "structure": {"cell": {"a": 4.805, "c": 23.699}, "sites": [["K", "3a", 0, 0, 0], ["V", "3b", 0, 0, 0.5], ["S", "6c", 0, 0, 0.2381], ["O", "6c", 0, 0, 0.2993], ["O", "18f", 0.0287, 0.3902, 0.8834]], "relaxed_in": "r²SCAN+U (U = 1 eV on V)", "starting_structure": "a calculated one from the Materials Project"}, "values": {"infrared_active_lines": 12, "strongest_line_cm-1": 1018, "its_intensity_km_per_mol": 5275, "total_intensity_km_per_mol": 9564, "highest_polar_longitudinal_frequency_cm-1": 1289, "lines": [{"frequency_cm-1": 87, "symmetry": "Au (∥ c)", "relative_intensity": 2, "raman_active": false, "kinetic_energy": "K 85%"}, {"frequency_cm-1": 98, "symmetry": "Eu (⊥ c)", "relative_intensity": 0, "raman_active": false, "kinetic_energy": "K 71%, O 22%"}, {"frequency_cm-1": 134, "symmetry": "Eg", "relative_intensity": null, "raman_active": true, "kinetic_energy": "O 85%"}, {"frequency_cm-1": 149, "symmetry": "Eu (⊥ c)", "relative_intensity": 1, "raman_active": false, "kinetic_energy": "O 82%", "motion": "turns SO₄ groups"}, {"frequency_cm-1": 180, "symmetry": "Eg", "relative_intensity": null, "raman_active": true, "kinetic_energy": "O 85%"}, {"frequency_cm-1": 203, "symmetry": "Ag", "relative_intensity": null, "raman_active": true, "kinetic_energy": "O 70%, S 30%", "motion": "shifts SO₄ groups"}, {"frequency_cm-1": 246, "symmetry": "Au (∥ c)", "relative_intensity": 0, "raman_active": false, "kinetic_energy": "O 77%, V 22%", "motion": "turns SO₄ groups"}, {"frequency_cm-1": 305, "symmetry": "Eu (⊥ c)", "relative_intensity": 23, "raman_active": false, "kinetic_energy": "V 65%, O 31%"}, {"frequency_cm-1": 335, "symmetry": "Ag", "relative_intensity": null, "raman_active": true, "kinetic_energy": "O 92%", "motion": "turns SO₄ groups"}, {"frequency_cm-1": 421, "symmetry": "Au (∥ c)", "relative_intensity": 4, "raman_active": false, "kinetic_energy": "V 58%, O 35%", "motion": "stretches V–O"}, {"frequency_cm-1": 461, "symmetry": "Eu (⊥ c)", "relative_intensity": 5, "raman_active": false, "kinetic_energy": "O 92%", "motion": "bends SO₄ groups"}, {"frequency_cm-1": 467, "symmetry": "Eg", "relative_intensity": null, "raman_active": true, "kinetic_energy": "O 98%", "motion": "bends SO₄ groups"}, {"frequency_cm-1": 576, "symmetry": "Au (∥ c)", "relative_intensity": 3, "raman_active": false, "kinetic_energy": "O 78%, S 22%", "motion": "bends SO₄ groups"}, {"frequency_cm-1": 588, "symmetry": "Ag", "relative_intensity": null, "raman_active": true, "kinetic_energy": "O 83%, S 17%", "motion": "bends SO₄ groups"}, {"frequency_cm-1": 642, "symmetry": "Eg", "relative_intensity": null, "raman_active": true, "kinetic_energy": "O 73%, S 27%", "motion": "bends SO₄ groups"}, {"frequency_cm-1": 654, "symmetry": "Eu (⊥ c)", "relative_intensity": 7, "raman_active": false, "kinetic_energy": "O 70%, S 26%", "motion": "bends SO₄ groups"}, {"frequency_cm-1": 990, "symmetry": "Eg", "relative_intensity": null, "raman_active": true, "kinetic_energy": "O 58%, S 42%", "motion": "stretches S–O antisymmetrically"}, {"frequency_cm-1": 1005, "symmetry": "Au (∥ c)", "relative_intensity": 6, "raman_active": false, "kinetic_energy": "O 97%", "motion": "stretches S–O symmetrically"}, {"frequency_cm-1": 1018, "symmetry": "Eu (⊥ c)", "relative_intensity": 100, "raman_active": false, "kinetic_energy": "O 58%, S 41%", "motion": "stretches S–O antisymmetrically"}, {"frequency_cm-1": 1021, "symmetry": "Ag", "relative_intensity": null, "raman_active": true, "kinetic_energy": "O 100%", "motion": "stretches S–O symmetrically"}, {"frequency_cm-1": 1201, "symmetry": "Au (∥ c)", "relative_intensity": 30, "raman_active": false, "kinetic_energy": "O 58%, S 42%", "motion": "stretches S–O antisymmetrically"}, {"frequency_cm-1": 1284, "symmetry": "Ag", "relative_intensity": null, "raman_active": true, "kinetic_energy": "O 56%, S 44%", "motion": "stretches S–O antisymmetrically"}]}, "ground_state": {"method": "r²SCAN+U", "program": "dft", "energy_above_hull_meV_per_atom": 0, "magnetic_order": "ferromagnetic", "kind_of_order_is_decided_in_this_method": false}, "notes_on_the_results": {"notes": ["The Born charges, as means over directions and each element's atoms, are 1.27 for K, 3.81 for V, 4.09 for S and −1.66 for O. A line's dipole needn't follow from the mean Born charges, since their principal values run from −3.25 to −0.86 for O.", "The remaining notes are on the crystal's structure and ground state.", "The magnetic order is undecided, since the lowest states are too close to rank with confidence."]}, "run_times": {"this_property": ["r²SCAN+U finite-difference Γ-point phonons with their ground state (12 atoms, 108 k-points, spin-polarised): 3.3 min on 16 vCPUs (Intel Xeon).", "r²SCAN+U single point with Berry-phase polarisation, 13 runs (12 atoms, 6×6×6 k-mesh, spin-polarised): 10 to 47 s each on 16 vCPUs, summing to 6.4 min.", "HSE06 single point (12 atoms, 32 k-points, spin-polarised): 37 s on 16 vCPUs (Intel Xeon).", "HSE06 DFPT permittivity and Born charges with their ground state (12 atoms, 32 k-points, further k-points of its own for the field's response, spin-polarised): 73 s on 16 vCPUs (AMD EPYC).", "Together these used 3.1 vCPU-hours."]}}